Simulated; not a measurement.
{"material": "amorphous Hf₅₄Si₂₄Sr₁₁Zr₁₁ oxide", "nominal_atomic_percent": {"Hf": 18.69, "O": 65.4, "Si": 8.3, "Sr": 3.81, "Zr": 3.81}, "how_its_cells_were_made": "The learned potential PET-MAD-S 1.6 cooled 6 melts of about 99 atoms (starting temperature 4200 to 4500 K) at 92 to 99 K/ps, with its pressure corrected to DFT's, to 45% of their starting temperature, and then to 300 K in a few ps. VASP, in r²SCAN+rVV10 without spin, then relaxed each glass's atoms and volume at 0 K. Springs kept the hot anions from pairing. So fast a quench leaves more disorder than a real glass has, and the composition may really crystallise or unmix.", "cells": 6, "density": {"method": "The volume that VASP's r²SCAN+rVV10 gave after the learned potential's quench.", "known_error": "It was 4% from the measured density (root mean square) in 45 oxide glasses and dense films.", "g_per_cm3": 6.69}, "thermal_conductivity": {"method": "Calculated by the harmonic theory of Allen and Feldman, in r²SCAN+rVV10 without spin, by our plane-wave PAW DFT code. That relaxed each cell's atoms again at its volume, to 0.003 eV/Å, and found its force constants by perturbation theory, at 500 eV and Γ. They were interpolated to 4×4×4 wavevectors, with the long-ranged forces of the Born charges. A mode's diffusivity sums its couplings to the others by the heat flux, and we gave that sum's delta function a Gaussian's standard deviation of 1.2 meV, which is four spacings of the lower half of the modes. The modes have Bose–Einstein statistics, and the structure is frozen at every temperature. Anharmonicity, the long free paths of sound waves, any electrons' heat and a film's interfaces are left out.", "known_error": "It usually reads low, and it failed its check on films. For about 55 bulk oxide glasses at room temperature, it gave a median 0.8 of the measured value, and 0.65 to 1.1 for eight in ten. About a quarter of those were measured as diffusivities, which we multiplied by our own heat capacities. For 19 oxide and nitride films the median was 0.8 too, but that range was 0.5 to 1.6, and it predicted the changes between one laboratory's films no better than assuming none. In–Zn and In–Ga–Zn oxides read 0.45 to 0.75, and no oxide of Hf or Zr could be checked. Other temperatures are nearly unchecked, and the cold values can be much lower still, as Si₃N₄'s was at 100 K.", "numerical_tests": "In tests on three to fourteen oxide cells each, other k-points, a higher cutoff or HSE06 moved the value at 300 K by under 2%. Twice the atoms moved Al₂O₃'s by 2%, and SiO₂'s by −1 ± 8%. VASP's force constants, with our own sum, agreed within 3% in two cells.", "cautions": ["Some of these results are doubtful; see the notes after them."], "at_300_k_w_per_m_k": 0.682, "its_standard_error_over_the_cells": 0.01, "by_cell_at_300_k_w_per_m_k": {"1": 0.713, "2": 0.682, "3": 0.644, "4": 0.686, "5": 0.655, "6": 0.71}, "thermal_diffusivity_at_300_k_mm2_per_s": 0.299, "by_temperature_w_per_m_k": {"100 K": 0.357, "150 K": 0.479, "200 K": 0.569, "250 K": 0.634, "300 K": 0.682, "400 K": 0.743, "500 K": 0.778, "600 K": 0.799}, "notes_on_the_results": {"cautions": ["In cell 4, some interpolated modes away from Γ are imaginary, and are left out.", "In cell 4, halving or doubling the Gaussian changes the value at 100 K by 12%."]}}, "minimum_thermal_conductivity": {"method": "Cahill and Pohl's formula, for comparison, with the speeds of sound from Voigt's averages of VASP's r²SCAN+rVV10 elastic constants. For those a learned potential proposed how the ions follow a strain.", "known_error": "For about 75 oxides and nitrides, the value at 300 K was a median 1.0 times the measured one, and 0.7 to 1.6 for eight in ten. Such cells' Young's moduli average about a fifth under the measured ones, so the speeds are probably a tenth low.", "longitudinal_and_transverse_speeds_km_per_s": [4.75, 2.54], "at_300_k_w_per_m_k": 0.89, "at_high_temperature_w_per_m_k": 0.98}, "thermodynamics": {"method": "Our harmonic sums over the same r²SCAN+rVV10 modes of our DFT code, at constant volume.", "known_error": "They weren't checked against measurements. They leave out anharmonicity, expansion, the glass transition and the configurational entropy.", "heat_capacity_j_per_g_k": {"100 K": 0.144, "150 K": 0.213, "200 K": 0.268, "250 K": 0.309, "300 K": 0.341, "400 K": 0.384, "500 K": 0.409, "600 K": 0.426}, "vibrational_entropy_at_300_k_j_per_k_and_mole_of_atoms": 19.4, "zero_point_energy_mev_per_atom": 74.8}, "vibrations": {"method": "Our sums over the same harmonic r²SCAN+rVV10 modes and Allen–Feldman diffusivities of our DFT code, with the cells pooled. A participation ratio is 1 where all atoms share a mode's energy equally.", "known_error": "They weren't checked against measurements. In four cells of various glasses, VASP's wavenumbers agreed within about 5 cm⁻¹ (root mean square). So small a cell describes the lowest band poorly, and overstates a localised mode's participation ratio.", "columns": ["per cent of the modes", "their mean diffusivity in mm²/s", "per cent of the conductivity at 300 K", "their mean participation ratio at Γ", "per cent of the infrared intensity at Γ, by the Born charges of every cell"], "by_wavenumber_per_cm": {"0 to 100": [9.8, 0.528, 23.8, 0.21, 0.9], "100 to 200": [18.2, 0.336, 27.1, 0.3, 4.5], "200 to 300": [14.8, 0.244, 14.8, 0.36, 11.8], "300 to 400": [12.7, 0.241, 11.3, 0.32, 17.5], "400 to 500": [12.5, 0.247, 9.8, 0.3, 17.7], "500 to 600": [11.1, 0.248, 7.4, 0.28, 12.6], "600 to 700": [6.3, 0.25, 3.5, 0.22, 7.3], "700 to 800": [4.0, 0.152, 1.1, 0.13, 5.3], "800 to 900": [3.6, 0.107, 0.5, 0.08, 6.9], "900 to 1000": [4.1, 0.11, 0.5, 0.09, 8.1], "1000 to 1100": [2.4, 0.126, 0.2, 0.06, 6.2], "1100 to 1200": [0.4, 0.053, 0.0, 0.03, 1.2]}}, "dielectric_response": {"method": "Perturbation theory in r²SCAN+rVV10 by our DFT code, on a shifted 2×2×2 mesh, with the ions' part from the harmonic modes at Γ. One soft mode can dominate that part in a cell, so these are medians over every cell.", "known_error": "These weren't themselves checked against measurements. In 356 oxide cells both constants were a median 2% above those of a method in VASP, whose static constant erred by about 25% against measured oxides. That one was 1.6 to 1.8 times too high for five of nine films with much La or Zr, and only 0.4 to 0.6 of the four highest measured constants, those of Nb₂O₅, SrTa₂O₆, LaLuO₃ and a bismuth borate.", "electronic_dielectric_constant": 3.68, "static_dielectric_constant": 15.2, "mean_born_charges_e": {"Hf": 4.75, "O": -2.24, "Si": 3.46, "Sr": 2.63, "Zr": 4.89}}, "run_times": ["r²SCAN+rVV10 relaxation, perturbation theory with a field and Allen–Feldman sums in our DFT code, 6 runs (98 to 101 atoms): 668 to 796 s each on 16 vCPUs (AMD EPYC)."]}